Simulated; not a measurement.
{"formula": "Na2Mg2RuH8", "space_group": "Pbam", "property": "infrared spectrum", "method": {"name": "r²SCAN, from the harmonic vibrations at Γ and the Born charges", "program": "dft", "known_error": "In our tests of r²SCAN on 200 measured infrared and Raman lines of 41 crystals, half of the frequencies were within 1.6% and nine in ten within 7%, soft ones worst, but no intensity was compared with a measurement."}, "notes": ["By symmetry, the optical modes are 11Ag + 11B1g + 7B2g + 7B3g, seen in Raman spectra alone; 7B1u + 12B2u + 12B3u, seen in infrared spectra alone; and 8Au, seen in neither.", "Only a few kinds of bond are examined in naming a mode's motion, so it may also stretch others.", "The lines are at their harmonic, transverse frequencies. Stability away from Γ wasn't calculated. Intensities are areas, averaged over directions and for a mole of the formula as it's written. A relative one has the largest as 100, and is null where symmetry forbids the line. Brackets give the direction of the field that is absorbed. Only the main shares of the kinetic energy are given.", "The remaining notes are on the crystal's structure and ground state.", "The gap in r²SCAN is typically 20 to 30% too narrow, by our tests."], "caution": "Some of these results are doubtful; see the notes after them.", "values": {"infrared_active_lines": 31, "strongest_line_cm-1": 1408, "its_intensity_km_per_mol": 2198, "total_intensity_km_per_mol": 11956, "highest_polar_longitudinal_frequency_cm-1": 1754, "lines": [{"frequency_cm-1": 77, "symmetry": "B2u (∥ b)", "relative_intensity": 0, "raman_active": false, "kinetic_energy": "Ru 63%, Na 20%", "motion": "shifts RuH₆ groups"}, {"frequency_cm-1": 87, "symmetry": "B2g", "relative_intensity": null, "raman_active": true, "kinetic_energy": "Na 96%"}, {"frequency_cm-1": 91, "symmetry": "Au", "relative_intensity": null, "raman_active": false, "kinetic_energy": "Na 56%, Ru 32%"}, {"frequency_cm-1": 93, "symmetry": "B3g", "relative_intensity": null, "raman_active": true, "kinetic_energy": "Na 98%"}, {"frequency_cm-1": 114, "symmetry": "Ag", "relative_intensity": null, "raman_active": true, "kinetic_energy": "Mg 72%, Na 23%"}, {"frequency_cm-1": 119, "symmetry": "B1u (∥ c)", "relative_intensity": 12, "raman_active": false, "kinetic_energy": "Na 75%, Ru 22%"}, {"frequency_cm-1": 126, "symmetry": "B3u (∥ a)", "relative_intensity": 0, "raman_active": false, "kinetic_energy": "Ru 69%, Mg 24%", "motion": "shifts RuH₆ groups"}, {"frequency_cm-1": 134, "symmetry": "Au", "relative_intensity": null, "raman_active": false, "kinetic_energy": "Ru 45%, Na 44%"}, {"frequency_cm-1": 153, "symmetry": "B3u (∥ a)", "relative_intensity": 0, "raman_active": false, "kinetic_energy": "Na 91%"}, {"frequency_cm-1": 162, "symmetry": "B1g", "relative_intensity": null, "raman_active": true, "kinetic_energy": "Na 80%, Mg 19%"}, {"frequency_cm-1": 163, "symmetry": "B2u (∥ b)", "relative_intensity": 6, "raman_active": false, "kinetic_energy": "Na 78%, Ru 16%"}, {"frequency_cm-1": 170, "symmetry": "Ag", "relative_intensity": null, "raman_active": true, "kinetic_energy": "Na 77%, Mg 20%"}, {"frequency_cm-1": 178, "symmetry": "B3u (∥ a)", "relative_intensity": 6, "raman_active": false, "kinetic_energy": "Ru 45%, Mg 36%, Na 15%"}, {"frequency_cm-1": 194, "symmetry": "B2u (∥ b)", "relative_intensity": 0, "raman_active": false, "kinetic_energy": "Na 64%, Ru 29%"}, {"frequency_cm-1": 198, "symmetry": "B3u (∥ a)", "relative_intensity": 3, "raman_active": false, "kinetic_energy": "Na 62%, Mg 33%"}, {"frequency_cm-1": 198, "symmetry": "Ag", "relative_intensity": null, "raman_active": true, "kinetic_energy": "Na 92%"}, {"frequency_cm-1": 205, "symmetry": "B1g", "relative_intensity": null, "raman_active": true, "kinetic_energy": "Na 94%"}, {"frequency_cm-1": 214, "symmetry": "B2g", "relative_intensity": null, "raman_active": true, "kinetic_energy": "Mg 95%"}, {"frequency_cm-1": 217, "symmetry": "B3g", "relative_intensity": null, "raman_active": true, "kinetic_energy": "Mg 90%"}, {"frequency_cm-1": 232, "symmetry": "B2u (∥ b)", "relative_intensity": 12, "raman_active": false, "kinetic_energy": "Mg 66%, Ru 30%"}, {"frequency_cm-1": 242, "symmetry": "B1g", "relative_intensity": null, "raman_active": true, "kinetic_energy": "Mg 76%, Na 22%"}, {"frequency_cm-1": 254, "symmetry": "B1u (∥ c)", "relative_intensity": 21, "raman_active": false, "kinetic_energy": "Mg 73%, Ru 24%"}, {"frequency_cm-1": 254, "symmetry": "Au", "relative_intensity": null, "raman_active": false, "kinetic_energy": "Mg 80%, Ru 19%"}, {"frequency_cm-1": 255, "symmetry": "B2g", "relative_intensity": null, "raman_active": true, "kinetic_energy": "H 100%", "motion": "turns RuH₆ groups"}, {"frequency_cm-1": 269, "symmetry": "B2u (∥ b)", "relative_intensity": 0, "raman_active": false, "kinetic_energy": "Mg 82%"}, {"frequency_cm-1": 283, "symmetry": "B3g", "relative_intensity": null, "raman_active": true, "kinetic_energy": "H 89%", "motion": "turns RuH₆ groups"}, {"frequency_cm-1": 296, "symmetry": "B1g", "relative_intensity": null, "raman_active": true, "kinetic_energy": "Mg 94%"}, {"frequency_cm-1": 315, "symmetry": "B3u (∥ a)", "relative_intensity": 0, "raman_active": false, "kinetic_energy": "Mg 68%, Ru 23%"}, {"frequency_cm-1": 340, "symmetry": "Ag", "relative_intensity": null, "raman_active": true, "kinetic_energy": "Mg 62%, H 34%"}, {"frequency_cm-1": 365, "symmetry": "Ag", "relative_intensity": null, "raman_active": true, "kinetic_energy": "H 67%, Mg 29%", "motion": "turns RuH₆ groups"}, {"frequency_cm-1": 372, "symmetry": "B1g", "relative_intensity": null, "raman_active": true, "kinetic_energy": "H 97%", "motion": "turns RuH₆ groups"}, {"frequency_cm-1": 495, "symmetry": "B3u (∥ a)", "relative_intensity": 37, "raman_active": false, "kinetic_energy": "H 92%"}, {"frequency_cm-1": 503, "symmetry": "Ag", "relative_intensity": null, "raman_active": true, "kinetic_energy": "H 91%"}, {"frequency_cm-1": 516, "symmetry": "B2g", "relative_intensity": null, "raman_active": true, "kinetic_energy": "H 100%", "motion": "turns RuH₆ groups"}, {"frequency_cm-1": 522, "symmetry": "B3g", "relative_intensity": null, "raman_active": true, "kinetic_energy": "H 100%", "motion": "turns RuH₆ groups"}, {"frequency_cm-1": 596, "symmetry": "Au", "relative_intensity": null, "raman_active": false, "kinetic_energy": "H 100%"}, {"frequency_cm-1": 600, "symmetry": "B3g", "relative_intensity": null, "raman_active": true, "kinetic_energy": "H 100%"}, {"frequency_cm-1": 638, "symmetry": "B1u (∥ c)", "relative_intensity": 43, "raman_active": false, "kinetic_energy": "H 97%"}, {"frequency_cm-1": 652, "symmetry": "B2g", "relative_intensity": null, "raman_active": true, "kinetic_energy": "H 98%"}, {"frequency_cm-1": 671, "symmetry": "B3u (∥ a)", "relative_intensity": 2, "raman_active": false, "kinetic_energy": "H 98%", "motion": "bends RuH₆ groups"}, {"frequency_cm-1": 671, "symmetry": "B2u (∥ b)", "relative_intensity": 0, "raman_active": false, "kinetic_energy": "H 98%", "motion": "bends RuH₆ groups"}, {"frequency_cm-1": 721, "symmetry": "Au", "relative_intensity": null, "raman_active": false, "kinetic_energy": "H 100%", "motion": "bends RuH₆ groups"}, {"frequency_cm-1": 742, "symmetry": "B1u (∥ c)", "relative_intensity": 14, "raman_active": false, "kinetic_energy": "H 100%", "motion": "bends RuH₆ groups"}, {"frequency_cm-1": 752, "symmetry": "Au", "relative_intensity": null, "raman_active": false, "kinetic_energy": "H 99%", "motion": "bends RuH₆ groups"}, {"frequency_cm-1": 753, "symmetry": "B1u (∥ c)", "relative_intensity": 11, "raman_active": false, "kinetic_energy": "H 100%", "motion": "bends RuH₆ groups"}, {"frequency_cm-1": 777, "symmetry": "Ag", "relative_intensity": null, "raman_active": true, "kinetic_energy": "H 100%", "motion": "bends RuH₆ groups"}, {"frequency_cm-1": 781, "symmetry": "B1g", "relative_intensity": null, "raman_active": true, "kinetic_energy": "H 100%", "motion": "bends RuH₆ groups"}, {"frequency_cm-1": 791, "symmetry": "B2u (∥ b)", "relative_intensity": 23, "raman_active": false, "kinetic_energy": "H 98%"}, {"frequency_cm-1": 801, "symmetry": "B3g", "relative_intensity": null, "raman_active": true, "kinetic_energy": "H 100%", "motion": "bends RuH₆ groups"}, {"frequency_cm-1": 822, "symmetry": "B2g", "relative_intensity": null, "raman_active": true, "kinetic_energy": "H 100%", "motion": "bends RuH₆ groups"}, {"frequency_cm-1": 831, "symmetry": "B2u (∥ b)", "relative_intensity": 12, "raman_active": false, "kinetic_energy": "H 98%", "motion": "bends RuH₆ groups"}, {"frequency_cm-1": 833, "symmetry": "B3u (∥ a)", "relative_intensity": 0, "raman_active": false, "kinetic_energy": "H 97%", "motion": "bends RuH₆ groups"}, {"frequency_cm-1": 841, "symmetry": "B1g", "relative_intensity": null, "raman_active": true, "kinetic_energy": "H 98%"}, {"frequency_cm-1": 869, "symmetry": "B1u (∥ c)", "relative_intensity": 0, "raman_active": false, "kinetic_energy": "H 98%", "motion": "bends RuH₆ groups"}, {"frequency_cm-1": 869, "symmetry": "Au", "relative_intensity": null, "raman_active": false, "kinetic_energy": "H 98%", "motion": "bends RuH₆ groups"}, {"frequency_cm-1": 942, "symmetry": "Ag", "relative_intensity": null, "raman_active": true, "kinetic_energy": "H 100%", "motion": "bends RuH₆ groups"}, {"frequency_cm-1": 942, "symmetry": "B1g", "relative_intensity": null, "raman_active": true, "kinetic_energy": "H 100%", "motion": "bends RuH₆ groups"}, {"frequency_cm-1": 978, "symmetry": "B3u (∥ a)", "relative_intensity": 0, "raman_active": false, "kinetic_energy": "H 99%", "motion": "bends RuH₆ groups"}, {"frequency_cm-1": 978, "symmetry": "B2u (∥ b)", "relative_intensity": 0, "raman_active": false, "kinetic_energy": "H 99%", "motion": "bends RuH₆ groups"}, {"frequency_cm-1": 1280, "symmetry": "B3u (∥ a)", "relative_intensity": 70, "raman_active": false, "kinetic_energy": "H 99%", "motion": "stretches Mg–H"}, {"frequency_cm-1": 1283, "symmetry": "Ag", "relative_intensity": null, "raman_active": true, "kinetic_energy": "H 99%", "motion": "stretches Mg–H"}, {"frequency_cm-1": 1408, "symmetry": "B2u (∥ b)", "relative_intensity": 100, "raman_active": false, "kinetic_energy": "H 99%", "motion": "stretches Mg–H"}, {"frequency_cm-1": 1478, "symmetry": "B1g", "relative_intensity": null, "raman_active": true, "kinetic_energy": "H 99%", "motion": "stretches Mg–H"}, {"frequency_cm-1": 1615, "symmetry": "Au", "relative_intensity": null, "raman_active": false, "kinetic_energy": "H 98%", "motion": "stretches Ru–H antisymmetrically"}, {"frequency_cm-1": 1615, "symmetry": "B1u (∥ c)", "relative_intensity": 85, "raman_active": false, "kinetic_energy": "H 98%", "motion": "stretches Ru–H antisymmetrically"}, {"frequency_cm-1": 1655, "symmetry": "B2u (∥ b)", "relative_intensity": 54, "raman_active": false, "kinetic_energy": "H 99%", "motion": "stretches Ru–H antisymmetrically"}, {"frequency_cm-1": 1695, "symmetry": "B3u (∥ a)", "relative_intensity": 3, "raman_active": false, "kinetic_energy": "H 99%", "motion": "stretches Ru–H antisymmetrically"}, {"frequency_cm-1": 1730, "symmetry": "B3u (∥ a)", "relative_intensity": 26, "raman_active": false, "kinetic_energy": "H 98%", "motion": "stretches Ru–H antisymmetrically"}, {"frequency_cm-1": 1730, "symmetry": "B2u (∥ b)", "relative_intensity": 0, "raman_active": false, "kinetic_energy": "H 98%", "motion": "stretches Ru–H antisymmetrically"}, {"frequency_cm-1": 1868, "symmetry": "B3g", "relative_intensity": null, "raman_active": true, "kinetic_energy": "H 100%", "motion": "stretches Ru–H antisymmetrically"}, {"frequency_cm-1": 1868, "symmetry": "B2g", "relative_intensity": null, "raman_active": true, "kinetic_energy": "H 100%", "motion": "stretches Ru–H antisymmetrically"}, {"frequency_cm-1": 1902, "symmetry": "Ag", "relative_intensity": null, "raman_active": true, "kinetic_energy": "H 100%", "motion": "stretches Ru–H antisymmetrically"}, {"frequency_cm-1": 1905, "symmetry": "B1g", "relative_intensity": null, "raman_active": true, "kinetic_energy": "H 100%", "motion": "stretches Ru–H antisymmetrically"}, {"frequency_cm-1": 1929, "symmetry": "Ag", "relative_intensity": null, "raman_active": true, "kinetic_energy": "H 100%", "motion": "stretches Ru–H symmetrically"}, {"frequency_cm-1": 1929, "symmetry": "B1g", "relative_intensity": null, "raman_active": true, "kinetic_energy": "H 100%", "motion": "stretches Ru–H symmetrically"}]}, "structure": {"cell": {"a": 5.337, "b": 11.005, "c": 4.619}, "sites": [["Na", "4g", 0.0016, 0.3595, 0], ["Mg", "4h", 0.041, 0.868, 0.5], ["Ru", "2a", 0, 0, 0], ["H", "4g", 0.0394, 0.847, 0], ["H", "4h", 0.1434, 0.2808, 0.5], ["H", "8i", 0.2264, 0.0137, 0.2528]], "relaxed_in": "r²SCAN", "starting_structure": "a calculated one from the Materials Cloud three-dimensional crystals database, as copied in the data set Massive Atomic Diversity"}, "ground_state": {"method": "r²SCAN", "program": "dft", "energy_above_hull_meV_per_atom": 0, "magnetic_order": "none"}, "notes_on_the_results": {"notes": ["The second strongest line, at 1615 cm⁻¹, is 85% as strong as the strongest, so a small error could make them change places.", "The Born charges, as means over directions and each element's atoms, are 1.08 for Na, 1.84 for Mg, −2.40 for Ru and −0.43 for H. A line's dipole needn't follow from the mean Born charges, since their principal values run from 1.38 to 2.28 for Mg and from −1.31 to 0.11 for H."]}, "run_times": {"this_property": ["r²SCAN DFPT Γ-point phonons, permittivity and Born charges with their ground state (26 atoms, 40 k-points, further k-points of its own for the field's response): 75 s on 16 vCPUs (Intel Xeon)."]}}